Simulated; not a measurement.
{"formula": "K2PtC2", "space_group": "P-3m1", "property": "Seebeck coefficient against doping and temperature", "of": {"carriers": "holes"}, "method": {"name": "Boltzmann equation at a constant relaxation time, on HSE06's bands with spin–orbit coupling, as our own script fitted them to its levels and r²SCAN's", "program": "The DFT code and BoltzTraP2 26.3.1", "known_error": "In our tests on 16 doped crystals with gaps under 1 eV in r²SCAN, it missed 66 measured coefficients by 20 μV/K in the median, and nine in ten by under 70."}, "notes": ["BoltzTraP2 interpolated the bands from 463 k-points that symmetry leaves distinct, and misses further points near the edges by about 2 meV.", "Each mass is that of one parabolic band with as many holes and the same conductivity or Seebeck coefficient.", "While one sign of carrier conducts, the coefficient depends on how the relaxation time changes with energy, and not on its length. The second set of values has scattering in proportion to the density of states, which in doped crystals missed measurements by more, nearly always falling short, and sometimes had the wrong sign.", "The highest power factor is sought among the dopings of 10¹⁷ to 10²¹ per cm³ that give the coefficient the carriers' own sign, and leave the Fermi level within 0.5 eV of the gap.", "Doping only moves the Fermi level in the static crystal's bands, which is crude at 10²¹ per cm³. Phonon drag and polarons are left out, and whether the crystal can be so doped or so heated isn't calculated.", "The remaining notes are on the crystal's structure and ground state.", "In an intermetallic compound, boride, carbide or silicide of a transition metal, the gap in r²SCAN can be too wide as well as too narrow.", "With spin–orbit coupling a gap in r²SCAN is usually too narrow, so it needn't be nearer the real one than the gap without."], "caution": "Some of these results are doubtful; see the notes after them.", "values": {"net_doping_per_cm3": [1e+18, 1e+19, 1e+20, 1e+21], "seebeck_coefficient_microvolt_per_K": {"300 K": [689, 490, 292, 90], "600 K": [730, 531, 332, 124], "900 K": [738, 552, 353, 148]}, "seebeck_coefficient_with_scattering_by_density_of_states_microvolt_per_K": {"300 K": [684, 487, 298, 123], "600 K": [758, 560, 362, 156], "900 K": [724, 577, 378, 168]}, "seebeck_coefficient_by_axis_microvolt_per_K": {"a": {"300 K": [616, 418, 219, 13], "600 K": [657, 459, 259, 48], "900 K": [-96, 466, 280, 70]}, "c": {"300 K": [689, 491, 293, 90], "600 K": [730, 531, 332, 124], "900 K": [742, 552, 353, 148]}}, "conductivity_over_relaxation_time_1e18_per_ohm_m_s": {"300 K": [0.058, 0.58, 5.8, 57], "600 K": [0.057, 0.57, 5.7, 55], "900 K": [0.056, 0.55, 5.5, 54]}, "conductivity_over_relaxation_time_by_axis_1e18_per_ohm_m_s": {"a": {"300 K": [0.00052, 0.0051, 0.047, 0.21], "600 K": [0.00028, 0.0028, 0.027, 0.16], "900 K": [0.00035, 0.002, 0.019, 0.12]}, "c": {"300 K": [0.17, 1.7, 17, 170], "600 K": [0.17, 1.7, 17, 170], "900 K": [0.17, 1.6, 16, 160]}}, "undoped_seebeck_coefficient_microvolt_per_K": {"900 K": -94}, "undoped_seebeck_coefficient_with_scattering_by_density_of_states_microvolt_per_K": {"900 K": -545}, "undoped_seebeck_coefficient_by_axis_microvolt_per_K": {"a": {"900 K": -832}, "c": {"900 K": 53}}, "undoped_conductivity_over_relaxation_time_1e18_per_ohm_m_s": {"900 K": 0.0092}, "undoped_conductivity_over_relaxation_time_by_axis_1e18_per_ohm_m_s": {"a": {"900 K": 0.0023}, "c": {"900 K": 0.023}}, "undoped_carriers_of_each_sign_per_cm3": {"900 K": 6.9e+16}, "fermi_level_below_the_valence_band_top_eV": {"300 K": [-0.14, -0.08, -0.02, 0.07], "600 K": [-0.33, -0.21, -0.09, 0.07], "900 K": [-0.53, -0.35, -0.17, 0.05]}, "conductivity_mass_in_electron_masses": {"300 K": [0.49, 0.49, 0.49, 0.49], "600 K": [0.5, 0.5, 0.5, 0.51], "900 K": [0.51, 0.51, 0.51, 0.53]}, "seebeck_mass_in_electron_masses": {"300 K": [4.5, 4.5, 4.5, 3.2], "600 K": [3.1, 3.1, 3.0, 2.4], "900 K": [2.4, 2.4, 2.4, 2.0]}, "highest_power_factor_over_relaxation_time_1e10_W_per_m_K2_s": {"300 K": 69, "600 K": 100, "900 K": 120}, "doping_at_that_power_factor_per_cm3": {"300 K": 4e+20, "600 K": 5e+20, "900 K": 7e+20}, "seebeck_coefficient_at_that_power_factor_microvolt_per_K": {"300 K": 177, "600 K": 186, "900 K": 186}, "gap_of_these_bands_eV": 1.32}, "structure": {"cell": {"a": 5.131, "c": 5.202}, "sites": [["K", "2d", "1/3", "2/3", 0.2784], ["Pt", "1a", 0, 0, 0], ["C", "2c", 0, 0, 0.3783]], "relaxed_in": "r²SCAN", "starting_structure": "a calculated one from the Materials Project"}, "ground_state": {"method": "r²SCAN", "program": "dft", "energy_above_hull_meV_per_atom": 0, "magnetic_order": "none"}, "notes_on_the_results": {"notes": ["The bands are r²SCAN's, corrected by a fit to HSE06's own levels at 61 k-points. Near the edges the fit misses a point that is left out of it by about 1 meV, on average.", "The bands have a gap of 1.32 eV, against a gap of 0.78 eV in r²SCAN with spin–orbit coupling.", "Within 0.3 eV of their top, the valence bands have maxima at A (one valley). Valleys with a barrier of under 15 meV between them count as one.", "The undoped crystal's own electrons and holes change the coefficient by 10 μV/K or more up to 10¹⁸ per cm³ at 900 K, and the second set's often at heavier doping and lower temperature too. Those values hang on the gap, and on giving electrons and holes the same relaxation time.", "The undoped values hang on the gap, and the coefficient above all on the assumption that electrons and holes have the same relaxation time. At 900 K they hold only for a perfect crystal, since a real one's defects can outnumber so few carriers. At 300 and 600 K the gap is too wide for the sums to give them.", "The values without an axis are for grains of all orientations side by side. It can conduct under 5% as well in the plane of a and b as it does at best, so the coefficient there is of little use, and a few carriers of the other sign can set it."]}, "run_times": {"this_property": ["r²SCAN+SOC single point with band energies, 4 runs (5 atoms, 5×5×5 k-mesh): from 5 s (bands at 71 k-points) to 20 s (bands at 253 k-points) on 16 vCPUs, summing to 51 s.", "r²SCAN+SOC single point with band energies (5 atoms, 5×5×5 k-mesh, bands at 13 k-points): 7 s on 4 vCPUs (AMD EPYC).", "Gaussian-process model of a hybrid's correction to the bands, 3 runs: 1 to 2 s each on 4 vCPUs (AMD EPYC), summing to 5 s.", "HSE06+SOC single point with band energies, 2 runs (5 atoms, 4×4×4 k-mesh, light settings): 32 s (bands at 20 k-points) and 60 s (bands at 28 k-points) on 16 vCPUs.", "BoltzTraP2, band interpolation and Boltzmann transport (5 atoms, 4 bands, 463 irreducible k-points): 26 s on 4 vCPUs (AMD EPYC).", "BoltzTraP2, band interpolation and search for valleys (5 atoms, 4 bands, 463 irreducible k-points): 21 s on 4 vCPUs (AMD EPYC).", "Together these used 42 vCPU-minutes."]}}